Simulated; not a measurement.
{"formula": "PbTiO3", "space_group": "C2/m", "property": "spin–orbit splittings at the band edges", "method": {"name": "r²SCAN with spin–orbit coupling", "program": "dft", "known_error": "In our tests on 11 semiconductors with no atom heavier than tellurium, r²SCAN's split-off energies were typically 5% under the measured ones (in Carrier and Wei, arXiv:cond-mat/0403409), while its gaps are usually too narrow, and its spin splittings have had only one test against measurement (Sakano et al., arXiv:1205.3005)."}, "notes": ["The bands, and so the gap, were made self-consistent with spin–orbit coupling, with no atom moved.", "The crystal has an inversion, which with time reversal keeps every level twofold, so no band's spins are split.", "Coordinates of k are in the reciprocal axes of the conventional cell.", "The remaining notes are on the crystal's structure and ground state.", "The gap in r²SCAN+rVV10 is typically 20 to 30% too narrow, by our tests."], "caution": "The crystal's structure or ground state is in some doubt; see the notes after the results.", "structure": {"cell": {"a": 10.094, "b": 3.822, "c": 7.17, "beta": 98.97}, "sites": [["Pb", "4i", 0.1122, 0, 0.3585], ["Ti", "4i", 0.3642, 0, 0.0884], ["O", "4i", 0.1664, 0, 0.9621], ["O", "4i", 0.3317, 0, 0.3319], ["O", "4i", 0.4427, 0, 0.8319]], "relaxed_in": "r²SCAN+rVV10", "starting_structure": "a calculated one from the Alexandria database"}, "values": {"r²SCAN_gap_without_the_coupling_eV": 2.71, "r²SCAN_gap_with_the_coupling_eV": 2.61, "valence_top_at": "near k = (0.29, 0.49, 0.38)", "conduction_bottom_at": "near k = (1, 0.22, 0)", "valence_spin_splitting_meV": 0, "valence_spin_splitting_coefficient_α_eV_Å": 0, "conduction_spin_splitting_meV": 0, "conduction_spin_splitting_coefficient_α_eV_Å": 0}, "ground_state": {"method": "r²SCAN+rVV10", "program": "dft", "energy_above_hull_meV_per_atom": 66, "magnetic_order": "none"}, "notes_on_the_results": {"notes": ["Without the coupling, neither edge is a threefold level that lies clear of the other bands, so no split-off energy is given.", "The remaining notes are on the crystal's structure and ground state.", "The crystal lies 66 meV per atom above another structure of this formula, a measured one (COD 2107521) in space group P4mm."]}, "run_times": {"this_property": ["r²SCAN single point, 2 runs (10 atoms): 6 s (72 k-points) and 13 s (300 k-points) on 4 vCPUs (AMD EPYC).", "r²SCAN single point with band energies, 3 runs (10 atoms, 72 k-points): from 9 s (bands at 45 k-points) to 15 s (bands at 144 k-points) on 4 vCPUs (AMD EPYC), summing to 34 s.", "r²SCAN+SOC single point with band energies (10 atoms, 72 k-points, with a search for the band edges over many further k-points): 9 s on 16 vCPUs (AMD EPYC).", "Together these used 5.9 vCPU-minutes."]}}